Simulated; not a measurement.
{"formula": "Ge2TeS2", "space_group": "Cc", "property": "Seebeck coefficient against doping and temperature", "of": {"carriers": "holes"}, "method": {"name": "Boltzmann equation at a constant relaxation time, on HSE06's bands with spin–orbit coupling, as our own script fitted them to its levels and r²SCAN's", "program": "The DFT code and BoltzTraP2 26.3.1", "known_error": "In our only tests with gaps over 1 eV in r²SCAN, on three oxides and TiCoSb, whose gaps reach 2.2 eV, it fell short of all 14 measured coefficients, typically by a third."}, "notes": ["BoltzTraP2 interpolated the bands from 531 k-points that symmetry leaves distinct, and misses further points near the edges by about 1 meV.", "Each mass is that of one parabolic band with as many holes and the same conductivity or Seebeck coefficient.", "The values without an axis are for grains of all orientations side by side. In so low a symmetry the axes are the conductivity's principal ones, which are found anew at each doping and temperature.", "While one sign of carrier conducts, the coefficient depends on how the relaxation time changes with energy, and not on its length. The second set of values has scattering in proportion to the density of states, which in doped crystals missed measurements by more, nearly always falling short, and sometimes had the wrong sign.", "Doping only moves the Fermi level in the static crystal's bands, which is crude at 10²¹ per cm³. Phonon drag and polarons are left out, and whether the crystal can be so doped or so heated isn't calculated.", "The remaining notes are on the crystal's structure and ground state.", "The gap in r²SCAN+rVV10 is typically 20 to 30% too narrow, by our tests."], "caution": "Some of these results are doubtful; see the notes after them.", "structure": {"cell": {"a": 9.668, "b": 14.206, "c": 6.706, "beta": 135.03}, "sites": [["Ge", "4a", 0, 0.0596, 0], ["Ge", "4a", 0.229, 0.2313, 0.1463], ["Te", "4a", 0.3291, 0.4151, -0.0218], ["S", "4a", 0.3203, 0.0742, 0.2941], ["S", "4a", 0.4578, 0.2965, 0.6099]], "relaxed_in": "r²SCAN+rVV10", "starting_structure": "a calculated one from the Alexandria database"}, "values": {"net_doping_per_cm3": [1e+18, 1e+19, 1e+20, 1e+21], "seebeck_coefficient_microvolt_per_K": {"300 K": [525, 329, 156, 60], "600 K": [643, 445, 257, 102], "900 K": [703, 505, 310, 132]}, "seebeck_coefficient_with_scattering_by_density_of_states_microvolt_per_K": {"300 K": [465, 269, 93, 35], "600 K": [559, 361, 174, 54], "900 K": [623, 425, 233, 80]}, "seebeck_coefficient_by_axis_microvolt_per_K": {"best conducting": {"300 K": [511, 315, 143, 59], "600 K": [627, 430, 243, 95], "900 K": [688, 490, 296, 119]}, "second": {"300 K": [551, 355, 178, 65], "600 K": [669, 471, 280, 112], "900 K": [724, 526, 330, 146]}, "third": {"300 K": [534, 337, 155, 38], "600 K": [629, 431, 238, 89], "900 K": [686, 488, 293, 129]}}, "conductivity_over_relaxation_time_1e18_per_ohm_m_s": {"300 K": [0.028, 0.28, 2.6, 22], "600 K": [0.025, 0.25, 2.4, 21], "900 K": [0.022, 0.22, 2.2, 19]}, "conductivity_over_relaxation_time_by_axis_1e18_per_ohm_m_s": {"best conducting": {"300 K": [0.051, 0.5, 4.5, 33], "600 K": [0.04, 0.4, 3.8, 30], "900 K": [0.033, 0.33, 3.2, 26]}, "second": {"300 K": [0.024, 0.25, 2.7, 31], "600 K": [0.027, 0.28, 2.8, 28], "900 K": [0.027, 0.27, 2.7, 26]}, "third": {"300 K": [0.0073, 0.073, 0.74, 4.3], "600 K": [0.0065, 0.064, 0.62, 4.1], "900 K": [0.0053, 0.053, 0.51, 3.9]}}, "undoped_seebeck_coefficient_microvolt_per_K": {"900 K": 26}, "undoped_seebeck_coefficient_with_scattering_by_density_of_states_microvolt_per_K": {"900 K": 229}, "undoped_seebeck_coefficient_by_axis_microvolt_per_K": {"best conducting": {"900 K": -109}, "second": {"900 K": 356}, "third": {"900 K": -271}}, "undoped_conductivity_over_relaxation_time_1e18_per_ohm_m_s": {"900 K": 0.00012}, "undoped_conductivity_over_relaxation_time_by_axis_1e18_per_ohm_m_s": {"best conducting": {"900 K": 0.0002}, "second": {"900 K": 0.00011}, "third": {"900 K": 3.7e-05}}, "undoped_carriers_of_each_sign_per_cm3": {"900 K": 2700000000000000.0}, "fermi_level_below_the_valence_band_top_eV": {"300 K": [-0.09, -0.03, 0.05, 0.2], "600 K": [-0.25, -0.13, 0.0, 0.19], "900 K": [-0.44, -0.26, -0.07, 0.16]}, "conductivity_mass_in_electron_masses": {"300 K": [1.0, 1.0, 1.1, 1.3], "600 K": [1.1, 1.1, 1.2, 1.4], "900 K": [1.3, 1.3, 1.3, 1.5]}, "seebeck_mass_in_electron_masses": {"300 K": [1.3, 1.3, 1.4, 2.0], "600 K": [1.6, 1.6, 1.7, 1.8], "900 K": [1.7, 1.7, 1.7, 1.7]}, "highest_power_factor_over_relaxation_time_1e10_W_per_m_K2_s": {"300 K": 9.7, "600 K": 24, "900 K": 34}, "doping_at_that_power_factor_per_cm3": {"300 K": 6e+20, "600 K": 6e+20, "900 K": 7e+20}, "seebeck_coefficient_at_that_power_factor_microvolt_per_K": {"300 K": 82, "600 K": 138, "900 K": 163}, "with_a_coefficient_of_at_least_100_microvolt_per_K": {"highest_power_factor_over_relaxation_time_1e10_W_per_m_K2_s": {"300 K": 8.6}, "doping_at_that_power_factor_per_cm3": {"300 K": 3e+20}, "seebeck_coefficient_at_that_power_factor_microvolt_per_K": {"300 K": 101}}, "gap_of_these_bands_eV": 1.81}, "ground_state": {"method": "r²SCAN+rVV10", "program": "dft", "energy_above_hull_meV_per_atom": 159, "magnetic_order": "none"}, "notes_on_the_results": {"notes": ["The bands are r²SCAN's, corrected by a fit to HSE06's own levels at 38 k-points. Near the edges the fit misses a point that is left out of it by about 3 meV, on average.", "The bands have a gap of 1.81 eV, against a gap of 1.38 eV in r²SCAN with spin–orbit coupling.", "Within 0.3 eV of their top, the valence bands have maxima at the zone-boundary point k = (0, 1, 0) (one valley) and at a point near k = (0.2, 1, 0.17) (2 valleys, in one spin–orbit branch, 0.29 eV lower). Here k is in the reciprocal axes of the conventional cell. Valleys with a barrier of under 15 meV between them count as one. Where the coupling parts the spins, a valley that is named for a point may lie beside it.", "The undoped values hang on the gap, and the coefficient above all on the assumption that electrons and holes have the same relaxation time. At 900 K they hold only for a perfect crystal, since a real one's defects can outnumber so few carriers. At 900 K the coefficient can be tens of μV/K off, since the sums count no state over 18 kT from the Fermi level. At 300 and 600 K the gap is too wide for the sums to give them.", "The highest power factor is sought among the dopings of 10¹⁷ to 10²¹ per cm³ that give the coefficient the carriers' own sign, and leave the Fermi level within 0.5 eV of the gap. At 300 K its coefficient is under 100 μV/K in size, so the carriers' own conduction of heat would leave a poor thermoelectric."]}, "run_times": {"this_property": ["r²SCAN single point, 2 runs (10 atoms): 11 s (32 k-points) and 24 s (128 k-points) on 4 vCPUs (AMD EPYC).", "r²SCAN single point with band energies (10 atoms, 32 k-points, bands at 65 k-points): 6 s on 16 vCPUs (AMD EPYC).", "r²SCAN single point with band energies, 3 runs (10 atoms, 32 k-points): from 15 s (bands at 15 k-points) to 25 s (bands at 51 k-points) on 4 vCPUs (AMD EPYC), summing to 58 s.", "r²SCAN+SOC single point with band energies, 10 runs (10 atoms, 32 k-points): from 14 s (bands at 8 k-points) to 58 s (bands at 90 k-points) on 16 vCPUs, summing to 5.8 min.", "Gaussian-process model of a hybrid's correction to the bands, 3 runs: 4 to 5 s each on 4 vCPUs (AMD EPYC), summing to 13 s.", "HSE06+SOC single point with band energies, 2 runs (10 atoms, 16 k-points, light settings): 3.0 min (bands at 12 k-points) and 3.4 min (bands at 18 k-points) on 16 vCPUs (AMD EPYC).", "BoltzTraP2, band interpolation and Boltzmann transport (10 atoms, 16 bands, 531 irreducible k-points): 8 s on 4 vCPUs (AMD EPYC).", "BoltzTraP2, band interpolation and search for valleys (10 atoms, 16 bands, 531 irreducible k-points): 5 s on 4 vCPUs (AMD EPYC).", "Together these used 3.4 vCPU-hours."]}}